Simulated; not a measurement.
{"material": "amorphous SiO₂/largely crystalline HfO₂ with an oxide layer of 50% Al and 50% Hg", "family": "dipole layers between amorphous silica and largely crystalline hafnia", "design": {"dopant": "Hg", "codopant": "Al", "share": 50}, "added_cations_1e14_per_cm2": {"Al": 3.63, "Hg": 3.63}, "method": "Learned potentials made this structure. NEP89 quenched the two films, and PET-MAD relaxed them, and then, with every mass set to 25 u, melted the middle of the stack at 5000 K, held it at 3200 K for 4.5 ps, cooled it to 1400 K in 9 ps and then to 100 K, and relaxed it. r²SCAN at 500 eV (PAW, Γ point, dipole correction) then relaxed it for up to 12 steps, towards 0.12 eV/Å. Atoms tagged 0 stayed where the potentials put them, and those tagged 2 moved as one body. The undoped stacks' and crystalline oxides' values were calculated beforehand in the DFT code, with the same PAW files. A threshold shift is the vacuum step of a blank, which is the same stack with a layer of HfO₂, less this stack's.", "check_against_measurements": "This method missed its check: for six elements, differences between mean shifts were 0.32 V off, where 0.25 was allowed and predicting no change gives 0.44. That supports a large change's direction, and not its size. The other quantities are unchecked. Measured with Al alone, in other stacks: +40 mV for each 10¹⁴/cm² (Suarez-Segovia et al., IEEE Electron Device Letters), and +0.12 V for 0.56 nm of its oxide (Zheng et al., IEEE Transactions on Electron Devices, 2022). No measured shift was compared for Hg.", "limits": "There is no silicon channel, gate metal or fixed charge, and the layer was put at the interface by hand. The potentials have no explicit long-range electrostatics. PET-MAD's energies favour large dipoles more than r²SCAN's do, so it probably exaggerates differences between layers. The slab's free faces can set its gap. The melt's height is fixed by an assumed volume for each oxide, which the added thickness mostly repeats.", "note": "This is one small glass. Its step scatters from glass to glass by 0.6 to 1.2 V, depending on the layer, so only the mean of many is a prediction. A state's shares are as the DFT code divides it among the atoms, and another division would give other shares.", "zero_of_the_shifts": "The blank only adds HfO₂ to HfO₂, which should shift nothing, yet its vacuum step lies 0.26 ± 0.05 V from that of the stack with no layer, for an unknown cause. So the zero of these shifts is unsure by about that much, and those from the blank were mostly more negative than the measured ones.", "threshold_shift_of_all_cells_V": {"mean": -0.323, "standard_error": 0.075, "cells": 103, "mean_from_the_stack_with_no_layer": -0.052}, "r2SCAN": {"vacuum_step_hafnia_less_silica_eV": -2.906, "slab_gap_eV": 2.01, "highest_filled_state_shares": {"O": 0.94, "Si": 0.04, "Hf": 0.0, "Al": 0.0, "Hg": 0.02}, "lowest_empty_state_shares": {"O": 0.53, "Si": 0.01, "Hf": 0.09, "Al": 0.02, "Hg": 0.35}, "threshold_shift_V": 1.216, "largest_force_left_eV_per_angstrom": 0.081, "dopants": {"Al": {"effective_coordination_number": 3.94, "oxygen_bond_angstrom": 1.764, "share_of_its_oxygens_on_Si": 0.38, "share_of_its_oxygens_on_Hf": 0.62}, "Hg": {"effective_coordination_number": 2.2, "oxygen_bond_angstrom": 2.057, "share_of_its_oxygens_on_Si": 0.57, "share_of_its_oxygens_on_Hf": 0.29}}, "Si_O_Si_bridges": 41, "oxygens_on_one_Si": 15, "O_O_bonds": 0}, "structure_from_the_learned_potentials": {"cell_angstrom": [10.5, 10.5, 29.0], "elements": "O O O O O O O O O Si O O Si Si O Si Si Si O O O O O O O Si O O O O O Si O O O O O O O O O O Si Si Si O Si O O O Si O O O Si Si O O Si Si Si O Si O Si Si O O Si O Si Si O Hf O O O O O O O Hf Hf O O O Hf Hf O Hf O O O Hf Hf O Hf O O O Hf O O O O O O Hf O O O O Hf O O Hf O Hf Hf O O O O Hf O Hf O O O O O Hf O Hf Hf O Hf Hf O Hf O Hf O O O Al O Hg O O Al Hg O O Al O O O Al O Hg Hg", "tags": "100100010010101110101101110110001101111000110010000000101110111110110000222121121221112121122211111112121211212221111122122112111222221221222122111111111111111111", "positions_angstrom": [[2.63, 2.416, 10.591], [7.977, 2.748, 7.016], [0.426, 9.484, 7.599], [8.912, 3.683, 17.098], [2.584, 2.646, 5.889], [4.185, 0.449, 6.35], [9.515, 9.741, 5.412], [1.712, 5.892, 10.036], [2.039, 4.202, 7.915], [7.746, 1.691, 8.212], [0.569, 10.354, 12.33], [6.371, 1.012, 7.755], [3.322, 1.749, 9.221], [0.568, 9.525, 5.972], [3.238, 0.376, 14.896], [5.064, 4.323, 9.416], [1.473, 7.005, 11.197], [9.56, 9.828, 8.386], [2.789, 3.774, 13.146], [1.297, 8.131, 5.475], [8.533, 6.17, 10.309], [4.039, 0.437, 9.837], [8.597, 4.931, 5.775], [9.134, 8.279, 12.067], [7.584, 2.112, 9.771], [4.371, 7.124, 14.917], [0.085, 3.268, 6.387], [8.4, 5.895, 12.99], [4.412, 2.9, 8.744], [8.351, 9.051, 7.631], [9.152, 0.88, 8.216], [5.559, 10.349, 7.008], [4.091, 5.547, 15.212], [0.234, 6.255, 11.968], [2.138, 6.81, 7.651], [9.892, 2.889, 12.874], [9.542, 9.142, 9.768], [9.029, 0.368, 11.284], [2.855, 7.166, 12.058], [9.245, 4.48, 8.359], [2.243, 1.184, 8.041], [7.773, 6.522, 7.726], [9.122, 6.663, 11.769], [4.146, 8.145, 12.218], [9.147, 3.828, 6.851], [1.614, 5.299, 5.592], [4.404, 0.354, 13.725], [8.038, 7.598, 5.389], [1.598, 0.23, 5.639], [6.657, 4.666, 8.986], [1.607, 3.85, 6.397], [4.051, 5.562, 8.909], [10.165, 6.702, 6.755], [6.602, 9.758, 5.868], [7.597, 1.038, 11.017], [1.216, 6.734, 6.316], [6.7, 2.497, 16.293], [4.995, 7.395, 13.427], [5.165, 9.76, 9.845], [2.69, 1.112, 6.472], [7.648, 3.878, 16.011], [0.988, 8.476, 10.871], [10.053, 9.437, 11.285], [4.793, 8.432, 10.737], [8.543, 2.249, 13.481], [8.066, 5.465, 8.906], [4.888, 4.05, 10.997], [6.48, 10.41, 10.581], [8.619, 6.443, 6.353], [5.19, 9.317, 8.24], [2.451, 5.576, 8.663], [8.099, 9.102, 6.019], [5.475, 3.885, 21.793], [4.005, 7.386, 23.181], [2.71, 2.138, 23.556], [5.421, 7.689, 16.091], [5.152, 9.135, 23.606], [6.786, 5.665, 20.037], [6.669, 2.113, 19.611], [8.005, 3.887, 21.603], [6.63, 4.284, 18.001], [6.592, 5.635, 22.084], [1.341, 2.138, 22.081], [6.35, 0.121, 17.706], [4.332, 4.082, 18.863], [7.389, 5.483, 15.823], [1.342, 9.137, 22.078], [10.361, 2.273, 17.389], [10.403, 2.135, 23.607], [2.451, 0.3, 19.455], [4.573, 6.888, 18.804], [2.711, 9.14, 23.553], [2.709, 5.641, 23.555], [4.005, 0.385, 23.183], [8.236, 3.987, 19.324], [3.785, 1.366, 18.286], [2.42, 3.89, 19.459], [1.212, 2.458, 15.723], [1.219, 5.492, 15.355], [1.715, 2.092, 20.058], [2.694, 1.355, 16.432], [2.755, 7.387, 21.596], [1.488, 9.088, 19.97], [5.15, 5.634, 23.606], [1.163, 3.615, 18.026], [7.96, 5.638, 23.56], [3.794, 9.29, 18.889], [5.447, 2.504, 17.882], [0.225, 3.888, 21.794], [6.68, 9.086, 19.869], [0.226, 7.388, 21.793], [10.404, 9.137, 23.606], [9.256, 7.387, 23.186], [8.712, 0.948, 14.463], [8.862, 0.697, 17.31], [2.719, 4.134, 15.007], [9.286, 2.212, 19.307], [2.659, 7.481, 19.38], [4.004, 3.884, 23.184], [8.005, 0.387, 21.602], [1.803, 5.691, 19.983], [7.962, 2.139, 23.561], [8.007, 7.386, 21.602], [7.393, 0.173, 15.706], [3.904, 2.938, 16.256], [6.593, 2.137, 22.086], [3.897, 9.628, 12.795], [0.316, 8.216, 15.647], [7.13, 7.287, 17.935], [2.755, 0.387, 21.597], [5.477, 0.387, 21.794], [9.258, 0.385, 23.185], [0.226, 0.387, 21.79], [1.34, 5.638, 22.08], [5.568, 8.726, 18.204], [5.152, 2.136, 23.611], [6.593, 9.136, 22.083], [7.998, 0.494, 19.16], [5.479, 7.386, 21.793], [9.255, 3.886, 23.188], [7.961, 9.139, 23.559], [8.278, 7.317, 19.578], [2.753, 3.887, 21.599], [10.402, 5.637, 23.608], [5.787, 0.103, 14.565], [5.528, 5.431, 18.815], [7.88, 8.749, 15.796], [0.82, 2.247, 11.63], [4.443, 1.675, 12.836], [8.15, 3.475, 14.513], [1.662, 7.109, 15.974], [9.944, 5.386, 14.225], [2.965, 7.865, 15.136], [9.16, 9.156, 19.233], [7.148, 7.177, 16.116], [1.796, 7.226, 17.69], [7.372, 1.926, 12.381], [9.291, 5.655, 19.326], [3.845, 3.03, 11.939], [1.264, 0.602, 17.774], [0.553, 9.416, 14.047], [10.122, 8.902, 17.434]]}, "structure_after_r2SCAN": {"cell_angstrom": [10.5, 10.5, 29.0], "elements": "O O O O O O O O O Si O O Si Si O Si Si Si O O O O O O O Si O O O O O Si O O O O O O O O O O Si Si Si O Si O O O Si O O O Si Si O O Si Si Si O Si O Si Si O O Si O Si Si O Hf O O O O O O O Hf Hf O O O Hf Hf O Hf O O O Hf Hf O Hf O O O Hf O O O O O O Hf O O O O Hf O O Hf O Hf Hf O O O O Hf O Hf O O O O O Hf O Hf Hf O Hf Hf O Hf O Hf O O O Al O Hg O O Al Hg O O Al O O O Al O Hg Hg", "tags": "100100010010101110101101110110001101111000110010000000101110111110110000222121121221112121122211111112121211212221111122122112111222221221222122111111111111111111", "positions_angstrom": [[2.538, 2.419, 10.556], [7.977, 2.748, 7.016], [0.426, 9.484, 7.599], [8.52, 3.61, 17.029], [2.584, 2.646, 5.889], [4.185, 0.449, 6.35], [9.515, 9.741, 5.412], [1.645, 5.854, 10.014], [2.039, 4.202, 7.915], [7.746, 1.691, 8.212], [0.528, 10.359, 12.322], [6.371, 1.012, 7.755], [3.293, 1.751, 9.219], [0.568, 9.525, 5.972], [2.963, 0.332, 14.803], [5.058, 4.322, 9.421], [1.375, 6.952, 11.177], [9.56, 9.828, 8.386], [2.579, 3.777, 13.025], [1.297, 8.131, 5.475], [8.508, 6.199, 10.289], [3.998, 0.437, 9.847], [8.597, 4.931, 5.775], [9.068, 8.274, 12.089], [7.564, 2.088, 9.778], [4.079, 7.106, 14.833], [0.085, 3.268, 6.387], [8.233, 5.896, 12.926], [4.399, 2.893, 8.767], [8.351, 9.051, 7.631], [9.152, 0.88, 8.216], [5.559, 10.349, 7.008], [3.828, 5.519, 15.109], [0.136, 6.213, 11.968], [2.138, 6.81, 7.651], [9.746, 2.821, 12.869], [9.51, 9.189, 9.785], [8.927, 0.335, 11.371], [2.767, 7.093, 12.016], [9.245, 4.48, 8.359], [2.243, 1.184, 8.041], [7.773, 6.522, 7.726], [9.04, 6.668, 11.758], [4.003, 8.134, 12.154], [9.147, 3.828, 6.851], [1.614, 5.299, 5.592], [4.145, 0.328, 13.641], [8.038, 7.598, 5.389], [1.598, 0.23, 5.639], [6.657, 4.666, 8.986], [1.607, 3.85, 6.397], [4.051, 5.562, 8.909], [10.165, 6.702, 6.755], [6.602, 9.758, 5.868], [7.515, 0.998, 11.005], [1.216, 6.734, 6.316], [6.345, 2.427, 16.164], [4.818, 7.43, 13.418], [5.105, 9.745, 9.828], [2.69, 1.112, 6.472], [7.294, 3.806, 15.897], [0.902, 8.435, 10.903], [9.993, 9.431, 11.307], [4.708, 8.415, 10.712], [8.376, 2.192, 13.446], [8.066, 5.465, 8.906], [4.836, 4.052, 11.004], [6.42, 10.366, 10.572], [8.619, 6.443, 6.353], [5.19, 9.317, 8.24], [2.451, 5.576, 8.663], [8.099, 9.102, 6.019], [5.048, 3.763, 21.671], [3.578, 7.263, 23.058], [2.283, 2.016, 23.433], [5.081, 7.662, 16.042], [4.725, 9.013, 23.484], [6.366, 5.552, 19.92], [6.268, 2.003, 19.498], [7.578, 3.764, 21.481], [6.213, 4.181, 17.886], [6.165, 5.513, 21.962], [0.914, 2.016, 21.958], [6.01, -0.005, 17.578], [3.917, 3.964, 18.755], [6.996, 5.399, 15.717], [0.915, 9.015, 21.956], [9.963, 2.163, 17.193], [9.976, 2.013, 23.485], [2.044, 0.185, 19.304], [4.19, 6.775, 18.693], [2.284, 9.018, 23.431], [2.282, 5.519, 23.432], [3.578, 0.263, 23.061], [7.829, 3.862, 19.196], [3.397, 1.252, 18.154], [2.003, 3.772, 19.333], [0.838, 2.374, 15.591], [0.98, 5.408, 15.286], [1.312, 1.968, 19.942], [2.317, 1.294, 16.306], [2.328, 7.265, 21.474], [1.086, 8.972, 19.843], [4.723, 5.512, 23.484], [0.749, 3.479, 17.913], [7.532, 5.516, 23.437], [3.404, 9.176, 18.792], [5.05, 2.414, 17.728], [-0.202, 3.766, 21.672], [6.269, 8.955, 19.775], [-0.201, 7.265, 21.671], [9.976, 9.015, 23.484], [8.829, 7.264, 23.064], [8.511, 0.914, 14.476], [8.504, 0.585, 17.223], [2.482, 4.108, 14.88], [8.883, 2.101, 19.192], [2.282, 7.37, 19.268], [3.577, 3.762, 23.062], [7.578, 0.265, 21.479], [1.399, 5.572, 19.867], [7.534, 2.017, 23.438], [7.58, 7.264, 21.479], [7.11, 0.059, 15.599], [3.554, 2.875, 16.164], [6.166, 2.015, 21.964], [3.662, 9.614, 12.693], [0.009, 8.156, 15.567], [6.769, 7.196, 17.823], [2.328, 0.265, 21.475], [5.05, 0.265, 21.671], [8.831, 0.263, 23.062], [-0.201, 0.265, 21.667], [0.913, 5.516, 21.958], [5.179, 8.626, 18.089], [4.725, 2.014, 23.488], [6.166, 9.014, 21.961], [7.609, 0.396, 19.054], [5.052, 7.264, 21.67], [8.828, 3.764, 23.065], [7.534, 9.017, 23.436], [7.881, 7.203, 19.464], [2.326, 3.765, 21.477], [9.975, 5.515, 23.486], [5.516, 0.028, 14.473], [5.109, 5.303, 18.708], [7.576, 8.64, 15.677], [0.716, 2.245, 11.613], [4.23, 1.688, 12.825], [7.926, 3.42, 14.45], [1.356, 7.048, 15.863], [9.713, 5.313, 14.179], [2.657, 7.82, 15.032], [8.753, 9.04, 19.123], [6.804, 7.098, 16.017], [1.466, 7.094, 17.574], [7.205, 1.879, 12.356], [8.884, 5.533, 19.256], [3.721, 3.048, 11.879], [0.88, 0.495, 17.62], [0.352, 9.418, 14.03], [9.74, 8.78, 17.338]]}, "run_times": ["melt and quench of 2 cells with the learned potential PET-MAD, 64 runs (162 atoms): 2,296 to 6,358 s each on 4 vCPUs (AMD EPYC, Intel Xeon).", "r²SCAN relaxation, 126 runs (162 atoms): 115 to 1,462 s each on 16 vCPUs (AMD EPYC, Intel Xeon).", "HSE06 single point, 4 runs (162 atoms): 617 to 666 s each on 16 vCPUs (AMD EPYC)."]}